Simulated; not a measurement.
{"material": "amorphous Ge₄₉Sb₁₉Te₃₂", "nominal_atomic_percent": {"Ge": 49.0, "Sb": 19.0, "Te": 32.0}, "how_its_cells_were_made": "A learned potential (a NEP) cooled 6 melts of about 100 atoms (starting temperature 1200 K) at 0.7 K/ps, under 0.3 GPa, and another, PET-MAD, annealed them. VASP, in r²SCAN+rVV10 without spin, then relaxed each glass's atoms and volume at 0 K. The melts were cooled under a load, which was chosen to bring six trial glasses near their measured densities. So fast a quench leaves more disorder than a real glass has, and the composition may really crystallise or unmix.", "cell": "Number 4 of 6. One cell's values scatter about the glass's.", "atoms_in_the_cell": {"Ge": 51, "Sb": 20, "Te": 33}, "structure": {"method": "A learned potential's quench, last relaxed in r²SCAN+rVV10 by our DFT code.", "cubic_cell_side_angstrom": 14.56, "positions_angstrom": {"Ge": [[12.86, 11.69, 12.06], [0.47, 5.81, 11.72], [8.4, 9.83, 12.78], [1.94, 7.31, 0.52], [9.25, 5.71, 12.14], [0.06, 8.25, 11.85], [6.96, 4.39, 5.23], [2.66, 3.14, 9.83], [5.66, 14.44, 12.33], [9.2, 9.71, 8.02], [10.09, 11.75, 6.96], [4.65, 3.99, 6.19], [11.93, 13.12, 10.26], [0.32, 7.26, 4.15], [3.63, 8.9, 14.29], [4.74, 12.26, 13.26], [9.46, 12.93, 10.35], [5.66, 9.37, 1.04], [10.16, 11.39, 4.5], [11.28, 13.05, 2.93], [12.73, 0.89, 10.0], [4.82, 3.78, 8.7], [0.34, 13.88, 0.42], [11.38, 11.73, 14.14], [2.32, 1.22, 14.07], [4.75, 6.82, 3.37], [2.01, 5.38, 13.6], [13.01, 4.42, 11.83], [13.76, 2.05, 11.89], [12.33, 12.05, 8.0], [0.56, 12.51, 12.84], [9.18, 0.99, 3.8], [4.42, 0.36, 4.18], [2.57, 10.85, 12.99], [8.72, 10.57, 10.39], [7.83, 12.21, 1.57], [13.8, 13.6, 6.74], [5.93, 13.06, 7.88], [5.97, 9.2, 3.53], [1.9, 4.18, 3.04], [12.32, 0.61, 3.65], [3.86, 2.89, 3.98], [6.76, 11.11, 14.21], [8.32, 10.33, 3.11], [0.16, 0.2, 8.7], [6.03, 13.8, 2.46], [0.32, 12.95, 4.51], [2.72, 13.32, 5.13], [7.47, 7.55, 12.7], [1.64, 1.72, 11.73], [2.34, 6.6, 2.84]], "Sb": [[0.52, 9.82, 5.0], [10.69, 9.16, 14.02], [6.59, 9.21, 7.33], [0.12, 3.34, 4.96], [3.04, 9.71, 6.63], [1.68, 13.78, 10.72], [12.31, 9.26, 10.96], [11.18, 8.12, 7.14], [10.53, 2.23, 9.42], [9.79, 8.25, 2.1], [9.86, 13.74, 0.75], [10.22, 6.69, 9.77], [12.14, 4.61, 9.32], [4.02, 11.03, 4.23], [8.37, 14.13, 12.45], [8.22, 5.29, 8.2], [13.42, 9.63, 8.29], [9.75, 2.11, 12.24], [6.82, 2.09, 9.03], [12.13, 4.6, 4.3]], "Te": [[2.95, 12.43, 7.58], [12.83, 0.78, 13.94], [4.81, 7.75, 12.13], [4.47, 4.9, 12.88], [11.72, 9.28, 4.36], [7.48, 3.59, 11.46], [3.9, 13.1, 1.06], [11.08, 2.5, 2.35], [1.84, 10.3, 2.52], [4.71, 0.4, 9.96], [4.92, 1.96, 13.9], [1.69, 5.57, 9.48], [1.05, 3.44, 0.54], [6.11, 0.72, 6.1], [0.33, 0.82, 3.18], [7.4, 1.44, 1.82], [6.69, 11.55, 5.76], [6.12, 10.66, 9.85], [9.02, 2.89, 5.71], [13.19, 11.79, 1.55], [5.82, 4.29, 2.78], [3.83, 6.46, 5.86], [7.2, 7.21, 0.74], [14.18, 5.97, 6.3], [8.17, 6.72, 5.65], [8.81, 13.82, 7.96], [2.02, 9.64, 10.65], [12.14, 1.06, 6.25], [13.12, 6.39, 2.29], [5.74, 6.19, 9.22], [1.92, 1.8, 7.64], [14.38, 8.68, 14.4], [11.49, 5.35, 13.73]]}}, "density": {"method": "The volume that VASP's r²SCAN+rVV10 gave after the learned potential's quench.", "known_error": "It was about 4% under the measured density in 32 chalcogenide glasses and films.", "g_per_cm3": 5.57}, "thermal_conductivity": {"method": "Calculated by the harmonic theory of Allen and Feldman, in r²SCAN+rVV10 without spin, by our plane-wave PAW DFT code. That relaxed the cell's atoms again at its volume, to 0.003 eV/Å, and found its force constants by perturbation theory, at 300 eV and Γ. They were interpolated to 4×4×4 wavevectors. The long-ranged forces of the Born charges are left out in this cell, where the filled and empty levels at that k-point, which may be a defect's, lie within 0.5 eV, and the levels there are smeared by 0.05 eV. A mode's diffusivity sums its couplings to the others by the heat flux, and we gave that sum's delta function a Gaussian's standard deviation of 0.35 meV, which is four spacings of the lower half of the modes. The modes have Bose–Einstein statistics, and the structure is frozen at every temperature. Anharmonicity, the long free paths of sound waves, any electrons' heat and a film's interfaces are left out.", "known_error": "It usually reads low, and it failed its check on changes. For about 35 chalcogenide glasses and films at room temperature, it gave a median of about 0.75 of the measured value, and 0.6 to 1.15 for eight in ten. Most bulk selenides read about 0.7, as did Ge₂Sb₂Te₅, the best-measured film, while one laboratory's films and two Te-rich glasses mostly read high. It followed the changes among bulk Ge–Ga–Se glasses, but among like tellurides it did worse than assuming none. Other temperatures are unchecked, and many such glasses soften or crystallise below 600 K.", "at_300_k_w_per_m_k": 0.186, "along_x_y_and_z_at_300_k_w_per_m_k": [0.196, 0.19, 0.173], "by_temperature_w_per_m_k": {"100 K": 0.169, "150 K": 0.179, "200 K": 0.183, "250 K": 0.185, "300 K": 0.186, "400 K": 0.187, "500 K": 0.188, "600 K": 0.188}}, "run_times": ["r²SCAN+rVV10 relaxation, perturbation theory and Allen–Feldman sums in our DFT code (104 atoms): 1,072 s on 16 vCPUs (AMD EPYC)."]}